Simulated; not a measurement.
{"formula": "KNa2InCl4", "space_group": "P2/m", "property": "Bader charges", "method": {"name": "r²SCAN+rVV10, with Bader's analysis of the density", "program": "our DFT code", "known_error": "In our tests on over 100 crystals, our DFT code's and VASP's mean charges of an element differed by 0.01 e in the median, and by about 0.3 e at most, in perchlorates, where our DFT code's match a calculation with all the electrons."}, "notes": ["A Bader charge is not an oxidation state: in a salt it's usually smaller, and in an alloy it also counts how the atoms share the space.", "Our own script averages the atoms' charges, and gives any maximum of the density on a bond between two like atoms of a non-metal or metalloid to those atoms.", "The remaining notes are on the crystal's structure and ground state.", "The gap of a halide in r²SCAN+rVV10 is typically 25 to 35% too narrow, by our tests."], "structure": {"cell": {"a": 7.133, "b": 4.109, "c": 7.47, "beta": 108.42}, "sites": [["K", "1a", 0, 0, 0], ["Na", "1f", 0, 0.5, 0.5], ["Na", "1g", 0.5, 0, 0.5], ["In", "1e", 0.5, 0.5, 0], ["Cl", "2m", 0.2347, 0, 0.7135], ["Cl", "2n", 0.258, 0.5, 0.2814]], "relaxed_in": "r²SCAN+rVV10", "starting_structure": "a calculated one from the Alexandria database"}, "values": {"mean_charges_e": {"K": 0.85, "Na": 0.88, "In": 0.76, "Cl": -0.84}, "mean_basin_volumes_Å3": {"K": 20.6, "Na": 9.4, "In": 29.7, "Cl": 34.7}}, "ground_state": {"method": "r²SCAN+rVV10", "program": "our DFT code", "energy_above_hull_meV_per_atom": 57, "magnetic_order": "none"}, "run_times": {"this_property": ["Our DFT code, r²SCAN+rVV10 single point with Bader charges (8 atoms, 200 k-points): 20 s on 4 vCPUs (Intel Xeon)."]}}